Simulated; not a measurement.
{"formula": "CoNiPt2", "space_group": "P4/mmm", "property": "Bader charges", "method": {"name": "r²SCAN, with Bader's analysis of the density", "program": "our DFT code", "known_error": "In our tests on over 100 crystals, our DFT code's and VASP's mean charges of an element differed by 0.01 e in the median, and by about 0.3 e at most, in perchlorates, where our DFT code's match a calculation with all the electrons."}, "notes": ["A Bader charge is not an oxidation state: in a salt it's usually smaller, and in an alloy it also counts how the atoms share the space.", "Our own script averages the atoms' charges, and gives any maximum of the density on a bond between two like atoms of a non-metal or metalloid to those atoms.", "Electrons between the atoms, as in an electride, count as an atom's unless the density has a maximum there.", "The values leave out spin–orbit coupling.", "The remaining notes are on the crystal's structure and ground state.", "r²SCAN can give a metal moments that are too large, or that the real one lacks, and can choose the wrong order."], "values": {"mean_charges_e": {"Co": 0.66, "Ni": 0.37, "Pt": -0.51}, "mean_basin_volumes_Å3": {"Co": 9.8, "Ni": 10.1, "Pt": 16.7}}, "structure": {"cell": {"a": 3.833, "c": 3.624}, "sites": [["Co", "1a", 0, 0, 0], ["Ni", "1c", 0.5, 0.5, 0], ["Pt", "2e", 0, 0.5, 0.5]], "relaxed_in": "r²SCAN", "starting_structure": "a calculated one from the Alexandria database"}, "ground_state": {"method": "r²SCAN", "program": "our DFT code", "energy_above_hull_meV_per_atom": 0, "magnetic_order": "ferromagnetic"}, "run_times": {"this_property": ["Our DFT code, r²SCAN single point with Bader charges (4 atoms, 3,744 k-points, spin-polarised): 1.9 min on 4 vCPUs (AMD EPYC)."]}}